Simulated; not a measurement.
{"title": "The resistivity that dilute F adds to Ir", "method": "Plane-wave PAW DFT in our DFT code, at 570 eV with a Fermi–Dirac smearing of 0.1 eV. In a small cell of 64 sites, r²SCAN relaxed each defect from one or more shaken starts with no symmetry, and the lowest end was searched for lower electronic and magnetic states in each functional but LAK, which is run without spin, and only where r²SCAN finds no moment. A moment that gains under 0.01 eV is dropped. That form, and up to two within 0.2 eV of it, were then relaxed with their symmetry held in a large cell of 216 sites at the crystal's own lattice, which chose between them. The resistivity is that of a lone defect in the infinite metal, to all orders in the large cell's self-consistent potential (on 3×3×3 k-points), and is averaged over its equivalent sites and orientations. One at.% is one defect for each 100 of the crystal's atoms. PBEsol, RPBE and LAK take the same structure, scaled to their own volume of the crystal. It's the cold, dilute limit, with no phonons, clusters or Kondo effect, and with no spin–orbit coupling unless that is named.", "our tests": "In our r²SCAN tests on about ten symmetric defects in six good metals, a denser mesh or a smearing of 0.04 eV changed the resistivity by at most 2%, and a cell of half the size by at most 4% (or 5% for one very weak scatterer). On 28 impurities' places, about twice as many fresh starts of the same kinds found nothing lower by more than about 0.01 eV, but other kinds of start often did. The functionals' spread is no bound on the error. Every guest between the sites also had a separate search, which began with it in a host atom's place. That found a lower form for about one in twelve, all in compounds, and their records give that form or tell of it. About half of all the guests between the sites also had a wider search in VASP, which led to a form lower than ours for about 4% of them, so some of the rest probably have one too. Where H, B, C, N, O, F, P, S, Cl or Ar stands for a host atom, it was also searched from farther off that site. That found a lower form or pair at about one site in five, as their records say. Other guests had that search only in a few roomy hosts. About 600 of the searched sites also had a wider search in VASP, which led to a still lower form or pair at about 4% of them, so some of the rest probably have one too.", "lab check": "This method passed its lab check on elemental metals. The main method differed from the measured residual resistivities of 67 solutes and vacancies, in 12 elemental metals, by 30% on average, where our limit for passing is 35%. The 6 vacancies were off by a factor of 1.6 on average (5 too high), and the 12 solutes in cobalt by a factor of 1.6 on average (11 too low). The worst was a magnetic solute, too low by a factor of 4.9 in r²SCAN, but within a quarter in three other functionals. The main method differed from 6 less certain values, among them Ru's only two, by a factor of 2.3 on average. We found no measurement for Rh, Ir or a compound.", "host": {"formula": "Ir", "structure": "fcc", "space group": "Fm-3m (225)", "a, b and c in r²SCAN, Å": [3.846, 3.846, 3.846]}, "defects": [{"defect": "F between the sites", "the added resistivity in the dilute limit, in µΩ·cm per at.%, as a mean over directions": {"r²SCAN": 5.27, "PBEsol": 5.26, "RPBE": 5.32, "LAK": 5.4}, "the methods' range, as % of their mean": 3, "that resistivity from the small cell, in r²SCAN": {"relaxed": 4.85, "relaxed, with spin–orbit coupling": 5.45}, "the relaxed defect, in r²SCAN": {"nearest atoms' distances from it, Å (and those of their sites in the perfect crystal)": ["4 Ir at 2.01 (1.67)"], "largest move of a host atom, Å": 0.34, "swelling of the crystal at a fixed number of sites, Å³, from the stress": 15.0, "Bader charge, e": -0.66}, "search": {"starts": 3, "of which ended in this form": 3}, "doubts": ["Some of these results are doubtful; see the notes after them."], "notes_on_the_results": {"doubts": ["Its r²SCAN energy of formation is about 0.3 eV lower than in the small cell, and so may not have converged."]}}, {"defect": "F on the Ir site", "the added resistivity in the dilute limit, in µΩ·cm per at.%, as a mean over directions": {"r²SCAN": 4.87, "PBEsol": 4.81, "RPBE": 4.85, "LAK": 5.06}, "the methods' range, as % of their mean": 5, "that resistivity from the small cell, in r²SCAN": {"relaxed": 4.86, "with the host's atoms left on their sites": 4.58, "relaxed, with spin–orbit coupling": 5.43}, "the relaxed defect, in r²SCAN": {"nearest atoms' distances from it, Å (and those of their sites in the perfect crystal)": ["3 Ir at 2.35 (2.30)", "6 Ir at 2.79 (2.77)"], "largest move of a host atom, Å": 0.06, "distance from the site's middle, Å": 0.55, "swelling of the crystal at a fixed number of sites, Å³, from the stress": -1.4, "Bader charge, e": -0.66}, "search": {"starts": 4, "of which ended in this form": 4}, "doubts": ["Some of these results are doubtful; see the notes after them."], "notes_on_the_results": {"doubts": ["Its r²SCAN energy of formation is about 0.4 eV higher than in the small cell, and so may not have converged."]}}], "where it sits": {"about": "Each place's energy over the lowest one's, in eV, with any host atom that it replaces returned to the crystal. Vibrations are left out, and this doesn't say how much dissolves.", "between the sites": {"r²SCAN": 2.4, "PBEsol": 2.64, "RPBE": 2.5}, "on the Ir site": {"r²SCAN": 0.0, "PBEsol": 0.0, "RPBE": 0.0}}, "series": ["The resistivity of F between the sites in conductors for wiring", "The resistivity of foreign atoms between the sites of Ir", "The resistivity of F in place of an atom in conductors for wiring", "The resistivity of foreign atoms on the Ir site of Ir"], "structures, in r²SCAN": {"crystal": {"primitive vectors, Å": [[0.0, 1.9228, 1.9228], [1.9228, 0.0, 1.9228], [1.9228, 1.9228, 0.0]], "atoms, Å": ["Ir 0 0 0"], "supercell, in primitive vectors": [[6, 0, 0], [0, 6, 0], [0, 0, 6]]}, "F between the sites": {"place in the crystal, Å": [2.884, 2.884, 2.884], "nearest atoms, from there": ["F 0 0 0", "Ir 1.16 -1.16 -1.16", "Ir -1.16 1.16 -1.16", "Ir -1.16 -1.16 1.16", "Ir 1.16 1.16 1.16", "Ir -0.954 -0.954 -2.878", "Ir 0.954 0.954 -2.878", "Ir -0.954 -2.878 -0.954", "Ir 2.878 0.954 -0.954", "Ir 0.954 -2.878 0.954", "Ir 2.878 -0.954 0.954", "Ir -2.878 -0.954 -0.954", "Ir 0.954 2.878 -0.954", "Ir 0.954 -0.954 2.878", "Ir -2.878 0.954 0.954", "Ir -0.954 2.878 0.954", "Ir -0.954 0.954 2.878"]}, "F on the Ir site": {"place in the crystal, Å": [0.0, 0.0, 0.0], "nearest atoms, from there": ["F 0.315 0.315 0.315", "Ir -1.9 -1.9 0.004", "Ir -1.9 0.004 -1.9", "Ir 0.004 -1.9 -1.9", "Ir -0.004 -1.938 1.927", "Ir -0.004 1.927 -1.938", "Ir -1.938 -0.004 1.927", "Ir -1.938 1.927 -0.004", "Ir 1.927 -0.004 -1.938", "Ir 1.927 -1.938 -0.004", "Ir 1.958 1.958 -0.029", "Ir 1.958 -0.029 1.958", "Ir -0.029 1.958 1.958", "Ir -3.816 -0.001 -0.001", "Ir -0.001 -3.816 -0.001", "Ir -0.001 -0.001 -3.816", "Ir -0.004 -0.004 3.818", "Ir -0.004 3.818 -0.004", "Ir 3.818 -0.004 -0.004", "Ir -3.839 -1.921 -1.921", "Ir -1.921 -3.839 -1.921", "Ir -1.921 -1.921 -3.839"]}}, "run_times": ["r²SCAN relaxation of the perfect crystal in our DFT code (1 atoms): 4 s on 8 vCPUs (AMD EPYC).", "r²SCAN relaxations from several starts, without symmetry, in our DFT code, 2 runs (64 to 65 atoms): 1,218 to 1,453 s each on 16 vCPUs (AMD EPYC).", "r²SCAN search for lower electronic states in our DFT code, 2 runs (64 to 65 atoms): 935 to 991 s each on 16 vCPUs (AMD EPYC).", "PBEsol stresses of the perfect crystal, for its volume, in our DFT code (1 atoms): 7 s on 8 vCPUs (AMD EPYC).", "PBEsol search for lower electronic states in our DFT code, 2 runs (64 to 65 atoms): 510 to 570 s each on 16 vCPUs (AMD EPYC).", "RPBE stresses of the perfect crystal, for its volume, in our DFT code (1 atoms): 7 s on 8 vCPUs (AMD EPYC).", "RPBE search for lower electronic states in our DFT code, 2 runs (64 to 65 atoms): 625 to 629 s each on 16 vCPUs (AMD EPYC).", "r²SCAN relaxation in our DFT code, 2 runs (216 to 217 atoms): 486 to 766 s each on 16 vCPUs (AMD EPYC).", "r²SCAN residual resistivity in our DFT code, 4 runs (64 to 217 atoms): 74 to 436 s each on 16 vCPUs (AMD EPYC, Intel Xeon).", "PBEsol residual resistivity in our DFT code (217 atoms): 399 s on 16 vCPUs (AMD EPYC).", "RPBE residual resistivity in our DFT code (217 atoms): 381 s on 16 vCPUs (AMD EPYC).", "LAK stresses of the perfect crystal, for its volume, in our DFT code (1 atoms): 8 s on 8 vCPUs (AMD EPYC).", "LAK residual resistivity in our DFT code (217 atoms): 1,035 s on 16 vCPUs (Intel Xeon).", "r²SCAN+SOC residual resistivity in our DFT code, 2 runs (64 to 65 atoms): 452 to 747 s each on 16 vCPUs (AMD EPYC).", "r²SCAN single point on the perfect supercell in our DFT code, 2 runs (64 to 216 atoms): 8 to 32 s each on 16 vCPUs (AMD EPYC).", "PBEsol single point on the perfect supercell in our DFT code (216 atoms): 30 s on 16 vCPUs (AMD EPYC).", "RPBE single point on the perfect supercell in our DFT code (216 atoms): 29 s on 16 vCPUs (AMD EPYC).", "r²SCAN stresses of the perfect crystal, for its volume, in our DFT code (1 atoms): 6 s on 8 vCPUs (AMD EPYC).", "r²SCAN residual resistivity in our DFT code, in which at least one calculation stopped for want of memory: 522 s on 16 vCPUs (AMD EPYC).", "r²SCAN residual resistivity in our DFT code (216 atoms): 25 s on one H200.", "PBEsol residual resistivity in our DFT code, in which at least one calculation stopped for want of memory: 540 s on 16 vCPUs (AMD EPYC).", "PBEsol residual resistivity in our DFT code (216 atoms): 23 s on one H200.", "RPBE residual resistivity in our DFT code, in which at least one calculation stopped for want of memory: 504 s on 16 vCPUs (AMD EPYC).", "RPBE residual resistivity in our DFT code (216 atoms): 27 s on one H200.", "LAK residual resistivity in our DFT code, in which at least one calculation stopped for want of memory: 294 s on 16 vCPUs (AMD EPYC).", "LAK residual resistivity in our DFT code (216 atoms): 32 s on one H200."]}